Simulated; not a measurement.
{"film": "Pt", "face": "Pt(111)", "precursor": "Pt(CH3)2(CO)2", "co_reactants": ["O2"], "about": "A calculated cycle of thermal atomic layer deposition (ALD), in growth on one face of the film itself, so it says nothing of nucleation on another material. Its values are calculated, and use a measurement only where they say so. The precursor and the process may never have been tried, and volatility wasn't calculated. * marks an adsorbed species, (g) a gas and (s) a solid. Formulas show which atoms are joined, and no multiple bonds.", "caveat": "In rev-vdW-DF2's tests of this slab with Cl, CO and an adatom, a finer k-mesh than the energies' moved an energy of adsorption by up to 0.02 eV (1.5%), a wider cell (where the site was the same) by 0.03 eV (1.7%), and more held layers by 0.04 eV (2.7%), where the percentages are of those energies' mean size.", "series": ["Thermal ALD on Pt(111) with O2, in which the metal's precursor changes", "Thermal ALD on Pt(111) from Pt(CH3)2(CO)2, in which the co-reactant changes", "Thermal ALD from Pt(CH3)2(CO)2 and O2, in which the film or its face changes"], "conditions": "Pt(CH3)2(CO)2 at 10 Pa for 2 s, then O2 at 100 Pa for 10 s, each followed by 5 s in vacuum.", "method": {"slab": "The slab was cut from the crystal at rev-vdW-DF2's lattice (a = 3.954 Å), and is 6.8 Å thick, with its lowest 50% of atoms held.", "dft": "Plane-wave PAW DFT in our DFT code. Each adsorbed fragment and each step was calculated alone on a slab about 11 to 14 Å wide. Learned potentials proposed poses and paths, and rev-vdW-DF2 gave the structures and the adsorbates' harmonic vibrations. r²SCAN+rVV10, optB88-vdW and RPBE are single points on those. optB88-vdW is close kin to rev-vdW-DF2, so their agreement shows little. RPBE has no dispersion, and can leave a molecule unbound on those structures, which acts as a false barrier to its landing, so its kinetics means little for bulky precursors.", "network": "The steps were listed by rule: the loss of each ligand, the scissions of small fragments, chosen transfers of H and of ligands, and the ways to volatile products. A step outside that list may be faster. A metal complex or silane that any of our cycles doses is taken only in the pose in which it lands, even where a step makes it on the face. Some have a form that is lower by 0.2 to about 2 eV, so such a step can be far too slow. No step here joins C* to C2*, which can matter. ", "rates": "Harmonic transition-state theory, on the adsorbates' own modes less a saddle's lowest, with those under 50 cm⁻¹ raised to that, and ideal gases with their full entropy. There's no tunnelling, and equivalent paths count once. Diffusion and a molecule's landing in its adsorbed state are assumed to have no barrier. An atom joins or leaves a solid, with no barrier, as a bare adatom. On a flat face a lone one usually lies well above the solid, so the last ligand may leave more easily at a real step or island. A metal atom can also do so with one of the face's O, as at a kink, and in a further run with one halogen. Either can give etching, which may or may not be real. Where DFT's layers of a compound film's own elements, or of Al or Zn, gather into islands, atoms also pass straight between those and the solids, which can speed etching as well as growth, though a step's values are a lone adatom's. Other atoms first have to leave theirs.", "simulation": "Our own mean-field rate equations, with 15 sites a nm² and nothing fitted to measurements, ran from the clean face for up to 100 cycles. Residues can go on building up for thousands, so even a growth that isn't marked as still changing may later fall, or stop. By-products never return, one with a metal, Si or B but no C or H leaves no faster than its vapour pressure in that functional allows (where it isn't also a reactant, and the calculated solids and 100 Pa of O2 can make it up; RPBE's is often many powers of ten above the others', and can give false etching), and the face keeps its structure. In a cycle, residues stay on top and block the face, and a solid that their chemical potentials favour is only noted. The precursor was also run by itself, on the steps that all its cycles on this face share, and once more with its metal's carbides, nitrides, oxides and phosphides free to grow and one atomic layer of the film within reach. Any carbon of its own can also become graphite, with no barrier, in a third such run, and in no other. In those three its own O, and its N except on a nitride, are crowded as its other fragments are. No other solid has a surface of its own, so the model can miss the growth of an oxide that ends a real window. The cycles ended sooner only where they repeated exactly, or were very slow to integrate. Any others are marked as still changing if their deposit varied by over 5% plus 0.005 atoms a nm² in the last 30, unless they swing. A swing's mean can depend on the time steps. Bare foreign adatoms that are under 1e-20 a site name no solid, unless the face also holds islands of them, or bare carbon chains.", "crowding": "A fragment's binding weakens as in DFT's layers of it, or of one with the same two or more atoms other than H, and steeply beyond the densest, which a small cell can make too sharp for a large ligand. Any other, and NH3, is raised by the layer's spreading pressure times its van der Waals footprint, and if it's volatile by at most its binding. Any attraction in DFT's layers is left out, unless single atoms gather into islands. A gas with a calculated vapour pressure counts as volatile above 1e-4 Pa, a sharp switch that can itself start or stop the growth. Only this cycle's own layers lend their curves, so another cycle on this face may crowd the same fragment differently. A molecule that may lie on top of the layer takes almost no room, so one that evaporates slowly can pile up past a layer. A metal complex's saddle is raised as its reactants are, and any other by the mean of its two sides. There are no hydrogen bonds between unlike species, so NH3 and H2O are hindered too much. In 5678 of our rev-vdW-DF2 calculations of a fragment or a saddle in a layer of another, made after this rule was chosen, the mean rise was 0.52 eV, and 0.80 eV by this rule, whose mean error was 0.50 eV (77% of the rises' mean size). 40% of those layers were of O, CO, Cl or F, and 75% on pure metals. A full layer can jam, since a step's products need their whole size in it, which can give a false lack of growth. Growth can be very sensitive to those sizes: making one residue 7% smaller cut one cycle's a hundredfold, and giving fragments that differ only in H their own sizes, in place of one, moved some onsets by over 200 K, in several functionals alike. The model also assumes that H crowds only H, that bare metal atoms crowd only each other, that a co-reactant's own O, N, halogen, Si, B, Al or Zn species crowd only each other (but for O beside a halide or oxide precursor), and that all the rest crowd each other. In DFT's layers those groups do crowd each other. The assumption stands in for a real layer's defects and for reactions on top of it, so the groups' amounts can add up to more than a real face holds. One further run has a single group."}, "checks_against_measurements": ["This model missed our pass mark against published processes (70% of each outcome right, and temperatures within 50 K, better than guessing their median and 75% in order). So did an earlier version, whose cases guided its changes. It ran at its own doses, on flat faces, and is fitted to no case, but wasn't built blind to any. Growth counted, self-limited or not, at any temperature that the paper tried, unless one foreign solid stayed favoured. The figures are rev-vdW-DF2's. Its new cases are too few for a pass. Of 6 processes that grew the metal, it grew it in 3, but all of those are just old cases with one more dose. In 6 that grew an oxide or a nitride, it grew no metal, but nothing else either. For 7 precursors, its temperatures of decomposition were a mean 219 K from the published ones (42% of the absolute temperature; +162 K with its sign), or 120 K (23%; +40 K) if their carbon can become graphite, against 85 K for guessing their median. Many of the published ones are only upper bounds, and one is disputed. On the old cases, which are no test of the changes, it grew the metal in 19 of the 24 that did (RPBE in 4, and rev-vdW-DF2 in 2 if every adsorbate crowds every other), and wrongly in 3 of the 11 that didn't. It was off by 78 K (16%; +58 K) in 18 lowest reported temperatures of growth, against 47 K for guessing, and by 267 K (50%; +255 K) in 8 of decomposition, or 126 K (24%; +37 K) with graphite, against 86 K. Temperatures outside 50 to 650 °C count as those ends, and without graphite 9 of the 15 precursors didn't decompose below 650 °C. Most of the processes that grew the metal burn the ligands of Ru, Rh or Ir, and none confirms the model's growth from a chloride, or of a silicide or an aluminide.", "The model also missed our pass mark on published processes for Co, Cu, Ni, Pt, W and four nitrides, with no silicide or aluminide among them. They were listed beforehand, but the model was then changed after runs on closely related cycles, and a few weren't calculated. In rev-vdW-DF2 it grew the metal in 13 of 15 that did (7 if every adsorbate crowds every other, and 4 in RPBE), though two of those were only a Cu precursor's own decomposition. The count stayed at 13 until more of nitrogen's steps were added, which made it 14, but that came after these results had been seen, so the gain is no test. It grew the metal in just 2 of 12 more that had been set aside as poorer tests. It grew a conducting nitride in 2 of 10 that did, and only from 450 °C. Of 28 that gave an oxide, another nitride or nothing, it wrongly grew the conductor in 11 (4 with that crowding), and nothing in 14. With O₂ or O₃ as the only co-reactant, all 12 processes of Co, Cu, Ni and W really gave oxides, but it gave the metal in 7. It was off by a mean 122 K (23% of the absolute temperature; +89 K with its sign) in 11 lowest reported temperatures of growth, most of all on the nitrides, against 79 K for guessing their median. In 11 temperatures of decomposition, many only bounds and none on Cu or Ni, it was off by 264 K (51%; +264 K), or 135 K (26%; +84 K) with graphite, against 66 K. Those figures count as 650 °C the 2 that didn't grow below that, and the 7 that didn't decompose (1 with graphite).", "Against the tabulated enthalpies of 26 whole reactions of 12 precursors (halides, carbonyls and RuO₄), for each molecule of precursor, the mean absolute error was 1.57 eV (47% of the mean size) in rev-vdW-DF2, 1.59 (47%) in r²SCAN+rVV10, 1.94 (57%) in optB88-vdW and 1.76 (52%) in RPBE. Every one was too far uphill in every method, so the methods' spread doesn't show this error. VASP repeated three of them in all but RPBE, and was a further 0.05 to 0.36 eV uphill (2% to 13% of the error). In rev-vdW-DF2, 93 differences between them of over 0.3 eV (5.1 on average) were 15% off, and 95% had the right sign. So rev-vdW-DF2 missed our pass mark (0.5 eV and 15%). For 3 that burn two precursors' ligands, the mean absolute error was 5.53 eV (8.9% of the mean size) in rev-vdW-DF2, 4.46 (7.1%) in r²SCAN+rVV10, 5.67 (9.1%) in optB88-vdW and 4.88 (7.8%) in RPBE. So rev-vdW-DF2 missed our pass mark (the same).", "Against 15 barriers of small molecules on Ru, Rh, Ir and NiAl, derived from measurements (three are those of functionals that match molecular beams, one of them RPBE), the mean absolute error was 0.41 eV (46% of the mean size) in rev-vdW-DF2, 0.50 (55%) in r²SCAN+rVV10, 0.35 (39%) in optB88-vdW and 0.16 (18%) in RPBE. On average rev-vdW-DF2 put the 7 from the gas 0.56 eV (77%) too low, the 5 splittings on the surface 0.29 eV (31%) too low and the 3 recombinations 0.28 eV (22%) too high. In rev-vdW-DF2, 29 differences between them of over 0.2 eV (0.87 on average) were 58% off, and 86% had the right sign. So rev-vdW-DF2 missed our pass mark (0.2 eV and 25%, with differences under 50% off and 85% right in sign). RPBE met it. Trends between faces are barely tested. No measured case had a halogen, a precursor or a large ligand, or was on Mo or a silicide.", "Against 9 binding energies of H, O and small molecules on Ru, Rh and Ir, derived from measurements, the mean absolute error was 0.33 eV (29% of the mean size) in rev-vdW-DF2, 0.49 (43%) in r²SCAN+rVV10, 0.33 (29%) in optB88-vdW and 0.29 (25%) in RPBE. In rev-vdW-DF2, all of them were too strong. RPBE's error is mostly that of NH₃ and two alkanes, which it binds too weakly or not at all. In rev-vdW-DF2, 7 differences between them of over 0.2 eV (0.61 on average) were 25% off, and 100% had the right sign. So rev-vdW-DF2 missed our pass mark (0.2 eV and 25%, with differences under 50% off and 85% right in sign). Trends between faces are barely tested. No measured case had a halogen, a precursor or a large ligand, or was on Mo or a compound."], "this_network": {"fragments": 50, "steps": {"with a saddle": 96, "with no saddle on their lowest proposed path": 4, "with an estimated top": 2, "left out for want of a value": 1}, "layers": 10, "left_out": ["CH3OH* → CH3* + OH*"]}, "how_steps_are_given": "Each functional's list is the reaction energy and the barrier (electronic, in eV), and log10 of the rate constant per second at 200, 300 and 400 °C. All are for the bare face, and count from reactants that lie apart, so crowding changes them. A rate is the constant times each reactant's coverage, and a landing's is for one site at its dose's pressure. The bonds and the prefactor are rev-vdW-DF2's, and the prefactor goes with the electronic barrier at 300 °C. The lists of fastest steps rank only scissions, chosen transfers and desorption, and not additions or most other reverse steps, which may be faster.", "cycle": {"simulation": "rev-vdW-DF2's at 150 °C", "outcome": "self-limited growth, with solid C favoured", "its last cycle's balance for each Pt atom, to two figures, without traces but with side reactions, which an endless supply of gas can make huge": "Pt(CH3)2(CO)2(g) + 0.86 O2(g) → Pt(s) + 0.85 CO2(g) + 0.23 C2H2(g) + 1.7 CO(g) + 0.5 H2(g) + 0.96 CH4(g) + 0.32 H2O(g)", "doubt": "For its gases to leave at 150 °C, the model's crowding has to weaken their binding: C2H2's by at least 1.1 eV. On a real face they may stay, or react in another way.", "route": "One closed route along that cycle's net flows, for one unit of Pt. Others run beside it, so its net reaction needn't be the balance.", "net": {"reaction": "Pt(CH3)2(CO)2(g) + 1/2 O2(g) → Pt(s) + 1/2 CO2(g) + 2 CO(g) + 3/2 CH4(g)", "electronic energy, and free energy at 200, 300 and 400 °C with each gas at 1 bar, in eV": {"rev-vdW-DF2": [-2.22, -3.75, -4.04, -4.33], "r²SCAN+rVV10": [-2.18, -3.72, -4.01, -4.3], "optB88-vdW": [-2.25, -3.79, -4.08, -4.37], "RPBE": [-2.05, -3.58, -3.88, -4.16]}, "agreement": "The functionals agree on the sign at 300 °C, where they differ by up to 0.20 eV, or 5% of its mean size.", "by_other_methods": {"about": "Enthalpy at 298 K, partly from measurement. The gases and the solid's free atoms are in each method, in Gaussians, with rev-vdW-DF2's vibrations. The atoms condense by their elements' measured enthalpies of sublimation (CRC Handbook, 2000), and a compound forms from its elements in rev-vdW-DF2. It has no spin–orbit coupling, whose lowering of a heavy atom would put deposition further downhill. No rate or simulation uses it. Against the tabulated enthalpies of 12 reductions of gaseous halides and oxides by H₂, the mean absolute error was 0.46 eV (20% of the mean size) in ωB97M-V, 0.55 (23%) in ωB97M(2) and 0.35 (15%) in CCSD(T). So ωB97M-V missed our pass mark (0.5 eV and 15%). On the 26 reactions by which the slabs' methods were checked, the mean absolute error was 0.72 eV (21% of the mean size) in ωB97M-V, 0.85 (25%) in ωB97M(2) and 0.32 (9.4%) in CCSD(T). On the 3 that burn ligands, the mean absolute error was 1.68 eV (2.7% of the mean size) in ωB97M-V, 1.68 (2.7%) in ωB97M(2) and 0.32 (2.1%) in CCSD(T) (on the 1 that gave a value). No scored case had Rh or Ir.", "enthalpy_at_25_°C_eV": {"CCSD(T)": -3.06, "ωB97M-V": -3.4, "ωB97M(2)": -2.91}}}, "doses": [{"dose": "Pt(CH3)2(CO)2", "sum": "Pt(CH3)2(CO)2(g) + 1/2 H* → Pt(s) + 2 CO(g) + 3/2 CH4(g) + 1/4 CH2C*", "steps": [{"step": "Pt(CH3)2(CO)2(g) → Pt(CH3)2(CO)2*", "rev-vdW-DF2": [-2.74, 0.0, 3.7, 3.6, 3.6], "r²SCAN+rVV10": [-3.23, 0.0, 3.7, 3.6, 3.6], "optB88-vdW": [-2.74, 0.0, 3.7, 3.6, 3.6], "RPBE": [-1.11, 0.0, 3.7, 3.6, 3.6]}, {"step": "Pt(CH3)2(CO)2* → Pt(CH3)2(CO)* + CO*", "rev-vdW-DF2": [-0.3, 0.1, 12.1, 12.3, 12.5], "r²SCAN+rVV10": [-0.38, 0.07, 12.5, 12.7, 12.7], "optB88-vdW": [-0.23, 0.11, 12.0, 12.2, 12.4], "RPBE": [-0.32, 0.09, 12.3, 12.5, 12.6], "bonds_at_the_saddle": "Pt–C 2.56 Å", "log10_prefactor": 13.2}, {"step": "Pt(CH3)2(CO)* → Pt(CH3)2* + CO*", "rev-vdW-DF2": [-0.24, 0.25, 9.9, 10.4, 10.7], "r²SCAN+rVV10": [-0.27, 0.19, 10.6, 11.0, 11.2], "optB88-vdW": [-0.21, 0.23, 10.1, 10.5, 10.9], "RPBE": [-0.26, 0.27, 9.7, 10.2, 10.6], "bonds_at_the_saddle": "Pt–C 2.80 Å", "log10_prefactor": 12.6}, {"step": "Pt(CH3)2* → Pt(CH3)* + CH3*", "note": "Its lowest proposed path had no saddle. Any further barrier is the height of a pose on that path over the lowest one.", "rev-vdW-DF2": [-0.04, 0.41, 8.5, 9.1, 9.6], "r²SCAN+rVV10": [-0.14, 0.34, 9.2, 9.8, 10.2], "optB88-vdW": [-0.01, 0.45, 8.0, 8.8, 9.3], "RPBE": [0.06, 0.61, 6.4, 7.4, 8.2], "log10_prefactor": 12.8}, {"step": "CO* → CO(g)", "times": "2", "rev-vdW-DF2": [1.92, 1.92, -3.7, -0.2, 2.2], "r²SCAN+rVV10": [2.15, 2.15, -6.1, -2.2, 0.5], "optB88-vdW": [1.82, 1.82, -2.6, 0.7, 2.9], "RPBE": [1.41, 1.41, 1.8, 4.3, 6.0], "log10_prefactor": 16.7}, {"step": "CH3* → CH2* + H*", "times": "1/2", "rev-vdW-DF2": [0.09, 0.7, 5.6, 6.7, 7.5], "r²SCAN+rVV10": [-0.02, 0.63, 6.4, 7.3, 8.0], "optB88-vdW": [0.22, 0.83, 4.2, 5.6, 6.5], "RPBE": [0.28, 0.88, 3.7, 5.2, 6.2], "bonds_at_the_saddle": "C–H 1.54 Å", "log10_prefactor": 12.9}, {"step": "CH2* → CH* + H*", "times": "1/2", "rev-vdW-DF2": [-0.62, 0.18, 12.1, 12.3, 12.4], "r²SCAN+rVV10": [-0.77, 0.08, 13.0, 13.1, 13.1], "optB88-vdW": [-0.5, 0.28, 11.0, 11.3, 11.6], "RPBE": [-0.52, 0.27, 11.2, 11.5, 11.7], "bonds_at_the_saddle": "C–H 1.35 Å", "log10_prefactor": 13.9}, {"step": "2 CH* → C2H2*", "times": "1/4", "note": "Its lowest proposed path had no saddle. Any further barrier is the height of a pose on that path over the lowest one.", "rev-vdW-DF2": [0.65, 1.58, -3.9, -0.9, 1.2], "r²SCAN+rVV10": [0.79, 1.68, -5.0, -1.8, 0.4], "optB88-vdW": [0.61, 1.58, -3.9, -0.9, 1.2], "RPBE": [0.66, 1.61, -4.2, -1.2, 0.9], "log10_prefactor": 13.0}, {"step": "Pt(CH3)* + H* → Pt* + CH4*", "note": "Its top is the highest of several saddles.", "rev-vdW-DF2": [0.35, 0.47, 7.8, 8.8, 9.5], "r²SCAN+rVV10": [0.49, 0.62, 6.2, 7.5, 8.4], "optB88-vdW": [0.21, 0.42, 8.3, 9.2, 9.9], "RPBE": [0.16, 0.35, 9.1, 9.8, 10.4], "bonds_at_the_saddle": "Pt–C 2.13 Å, C–H 1.56 Å", "log10_prefactor": 12.9}, {"step": "Pt* → Pt(s)", "reaction_energy_eV": {"rev-vdW-DF2": -1.16, "r²SCAN+rVV10": -1.13, "optB88-vdW": -1.11, "RPBE": -1.03}}, {"step": "C2H2* + H* → CH2CH*", "times": "1/4", "rev-vdW-DF2": [0.02, 0.79, 4.2, 5.7, 6.8], "r²SCAN+rVV10": [0.15, 0.85, 3.6, 5.2, 6.4], "optB88-vdW": [-0.09, 0.79, 4.2, 5.7, 6.8], "RPBE": [-0.11, 0.78, 4.3, 5.8, 6.9], "bonds_at_the_saddle": "C–H 1.45 Å", "log10_prefactor": 12.7}, {"step": "CH2CH* → CH2C* + H*", "times": "1/4", "rev-vdW-DF2": [-0.24, 0.48, 9.0, 9.7, 10.3], "r²SCAN+rVV10": [-0.42, 0.36, 10.3, 10.8, 11.2], "optB88-vdW": [-0.13, 0.6, 7.8, 8.7, 9.4], "RPBE": [-0.14, 0.59, 7.9, 8.8, 9.5], "bonds_at_the_saddle": "C–H 1.41 Å", "log10_prefactor": 14.0}, {"step": "CH3* + H* → CH4*", "times": "1/2", "rev-vdW-DF2": [0.12, 0.78, 4.8, 6.3, 7.3], "r²SCAN+rVV10": [0.29, 0.86, 3.9, 5.6, 6.8], "optB88-vdW": [0.03, 0.81, 4.5, 6.1, 7.2], "RPBE": [-0.21, 0.77, 4.9, 6.4, 7.5], "bonds_at_the_saddle": "C–H 1.48 Å", "log10_prefactor": 13.2}, {"step": "CH4* → CH4(g)", "times": "3/2", "rev-vdW-DF2": [0.15, 0.15, 11.4, 11.5, 11.6], "r²SCAN+rVV10": [0.21, 0.21, 10.8, 11.0, 11.1], "optB88-vdW": [0.19, 0.19, 11.0, 11.1, 11.2], "RPBE": [-0.11, 0.0, 13.0, 13.1, 13.1], "log10_prefactor": 12.9}]}, {"dose": "O2", "sum": "1/2 O2(g) + 1/4 CH2C* → 1/2 CO2(g) + 1/2 H*", "steps": [{"step": "O2(g) → O2*", "times": "1/2", "rev-vdW-DF2": [-0.86, 0.0, 5.2, 5.1, 5.1], "r²SCAN+rVV10": [-0.94, 0.0, 5.2, 5.1, 5.1], "optB88-vdW": [-0.85, 0.0, 5.2, 5.1, 5.1], "RPBE": [-0.02, 0.0, 1.0, 1.2, 1.3]}, {"step": "O2* → 2 O*", "times": "1/2", "rev-vdW-DF2": [-1.83, 0.33, 9.8, 10.4, 10.8], "r²SCAN+rVV10": [-2.08, 0.36, 9.6, 10.2, 10.7], "optB88-vdW": [-1.83, 0.32, 9.9, 10.5, 10.9], "RPBE": [-1.62, 0.35, 9.6, 10.3, 10.7], "bonds_at_the_saddle": "O–O 2.05 Å", "log10_prefactor": 13.4}, {"step": "CH2C* + O* → CHC* + OH*", "times": "1/4", "rev-vdW-DF2": [0.9, 1.47, -0.9, 1.6, 3.3], "r²SCAN+rVV10": [0.91, 1.62, -2.6, 0.2, 2.2], "optB88-vdW": [0.96, 1.5, -1.2, 1.3, 3.1], "RPBE": [0.93, 1.48, -1.0, 1.5, 3.3], "bonds_at_the_saddle": "C–H 1.41 Å, H–O 1.21 Å", "log10_prefactor": 14.5}, {"step": "CHC* + O* → CHCO*", "times": "1/4", "rev-vdW-DF2": [-1.59, 1.23, -0.4, 1.9, 3.5], "r²SCAN+rVV10": [-1.31, 1.42, -2.4, 0.3, 2.1], "optB88-vdW": [-1.7, 1.2, -0.1, 2.2, 3.8], "RPBE": [-2.02, 1.18, 0.2, 2.4, 3.9], "bonds_at_the_saddle": "C–O 2.05 Å", "log10_prefactor": 12.8}, {"step": "CHCO* → CO* + CH*", "times": "1/4", "rev-vdW-DF2": [-1.0, 0.75, 6.0, 7.4, 8.3], "r²SCAN+rVV10": [-1.16, 0.69, 6.7, 7.9, 8.8], "optB88-vdW": [-0.95, 0.79, 5.6, 7.0, 8.0], "RPBE": [-0.95, 0.76, 5.9, 7.3, 8.2], "bonds_at_the_saddle": "C–C 1.87 Å", "log10_prefactor": 13.9}, {"step": "CH* → C* + H*", "times": "1/4", "rev-vdW-DF2": [0.46, 1.2, 1.6, 3.6, 5.1], "r²SCAN+rVV10": [0.29, 1.1, 2.6, 4.5, 5.8], "optB88-vdW": [0.55, 1.3, 0.5, 2.8, 4.4], "RPBE": [0.61, 1.36, -0.1, 2.2, 3.9], "bonds_at_the_saddle": "C–H 1.54 Å", "log10_prefactor": 14.2}, {"step": "OH* + C* → COH*", "times": "1/4", "rev-vdW-DF2": [-1.29, 0.71, 5.7, 7.0, 7.9], "r²SCAN+rVV10": [-1.1, 0.84, 4.3, 5.8, 6.9], "optB88-vdW": [-1.31, 0.71, 5.7, 7.0, 8.0], "RPBE": [-1.55, 0.61, 6.8, 7.9, 8.7], "bonds_at_the_saddle": "C–O 2.21 Å", "log10_prefactor": 13.3}, {"step": "COH* → CO* + H*", "times": "1/4", "rev-vdW-DF2": [-0.48, 0.95, 4.2, 5.7, 6.8], "r²SCAN+rVV10": [-0.52, 1.0, 3.7, 5.3, 6.4], "optB88-vdW": [-0.47, 0.98, 3.9, 5.5, 6.6], "RPBE": [-0.48, 1.01, 3.6, 5.2, 6.4], "bonds_at_the_saddle": "O–H 1.31 Å", "log10_prefactor": 14.1}, {"step": "CO* + O* → CO2*", "times": "1/2", "rev-vdW-DF2": [-0.09, 1.02, 2.1, 4.0, 5.4], "r²SCAN+rVV10": [0.17, 1.14, 0.8, 3.0, 4.5], "optB88-vdW": [-0.21, 0.98, 2.5, 4.4, 5.7], "RPBE": [-0.72, 0.95, 2.9, 4.7, 6.0], "bonds_at_the_saddle": "O–C 1.96 Å", "log10_prefactor": 13.0}, {"step": "CO2* → CO2(g)", "times": "1/2", "rev-vdW-DF2": [0.17, 0.17, 12.3, 12.5, 12.6], "r²SCAN+rVV10": [0.26, 0.26, 11.4, 11.7, 11.9], "optB88-vdW": [0.23, 0.23, 11.7, 12.0, 12.2], "RPBE": [-0.1, 0.0, 13.0, 13.1, 13.1], "log10_prefactor": 14.0}]}]}, "competing_reactions": {"fastest_steps_of_each_reactant_and_ligand": {"Pt(CH3)2(CO)2*": [{"step": "Pt(CH3)2(CO)2* → Pt(CH3)2(CO)* + CO*", "values": "as above"}, {"step": "Pt(CH3)2(CO)2* → Pt(CH3)(CO)2* + CH3*", "rev-vdW-DF2": [-0.27, 0.73, 5.4, 6.6, 7.5], "r²SCAN+rVV10": [-0.44, 0.62, 6.5, 7.6, 8.3], "optB88-vdW": [-0.19, 0.81, 4.5, 5.9, 6.9], "RPBE": [-0.17, 0.99, 2.6, 4.4, 5.6], "bonds_at_the_saddle": "Pt–C 2.30 Å", "log10_prefactor": 13.1}, {"step": "Pt(CH3)2(CO)2* + H* → Pt(CH3)(CO)2* + CH4*", "rev-vdW-DF2": [-0.14, 0.83, 4.7, 6.3, 7.4], "r²SCAN+rVV10": [-0.14, 0.89, 4.0, 5.7, 6.9], "optB88-vdW": [-0.16, 0.85, 4.4, 6.0, 7.2], "RPBE": [-0.38, 0.86, 4.4, 6.0, 7.1], "bonds_at_the_saddle": "Pt–C 2.30 Å, C–H 1.54 Å", "log10_prefactor": 13.6}, {"step": "Pt(CH3)2(CO)2* → Pt(CH3)2(CO)2(g)", "rev-vdW-DF2": [2.74, 2.74, -10.2, -5.3, -1.9], "r²SCAN+rVV10": [3.23, 3.23, -15.4, -9.6, -5.5], "optB88-vdW": [2.74, 2.74, -10.3, -5.3, -1.9], "RPBE": [1.11, 1.11, 7.2, 9.0, 10.3], "log10_prefactor": 18.8}], "O2*": [{"step": "O2* → 2 O*", "values": "as above"}, {"step": "O2* → O2(g)", "rev-vdW-DF2": [0.86, 0.86, 8.1, 9.6, 10.6], "r²SCAN+rVV10": [0.94, 0.94, 7.3, 8.9, 10.1], "optB88-vdW": [0.85, 0.85, 8.3, 9.8, 10.8], "RPBE": [0.02, 0.02, 13.0, 13.1, 13.1], "log10_prefactor": 17.2}], "CH3*": [{"step": "CH3* → CH2* + H*", "values": "as above"}, {"step": "CH3* + O* → CH2* + OH*", "rev-vdW-DF2": [0.12, 1.46, -2.0, 0.5, 2.2], "r²SCAN+rVV10": [0.13, 1.6, -3.4, -0.7, 1.2], "optB88-vdW": [0.19, 1.54, -2.8, -0.2, 1.6], "RPBE": [0.17, 1.55, -2.8, -0.2, 1.6], "bonds_at_the_saddle": "C–H 1.36 Å, H–O 1.22 Å", "log10_prefactor": 13.3}, {"step": "CH3* → CH3(g)", "rev-vdW-DF2": [2.28, 2.28, -7.2, -3.2, -0.5], "r²SCAN+rVV10": [2.24, 2.24, -6.8, -2.9, -0.2], "optB88-vdW": [2.25, 2.25, -6.9, -3.0, -0.3], "RPBE": [1.75, 1.75, -1.6, 1.4, 3.5], "log10_prefactor": 16.8}], "CO*": [{"step": "CO* → CO(g)", "values": "as above"}, {"step": "CO* → C* + O*", "rev-vdW-DF2": [1.74, 3.55, -25.0, -18.5, -13.9], "r²SCAN+rVV10": [1.47, 3.54, -24.9, -18.4, -13.8], "optB88-vdW": [1.81, 3.63, -25.8, -19.2, -14.5], "RPBE": [2.13, 3.86, -28.3, -21.2, -16.2], "bonds_at_the_saddle": "C–O 1.90 Å", "log10_prefactor": 12.7}]}, "the_precursor_alone": {"about": "One dose and purge of the precursor on the clean face at 400 °C, in rev-vdW-DF2's simulation.", "gases_given_off_less_taken_up_per_nm2": {"CO(g)": 50000, "H2(g)": 35000, "C2H2(g)": 20000, "CH4(g)": 10000, "CH3(g)": 37, "C2H4(g)": 13}, "left_on_each_nm2": {"C*": 3.7, "C2*": 0.81, "CHC*": 0.075}, "one_of_its_routes": "Pt(CH3)2(CO)2(g) → Pt(s) + 1/2 C2H2(g) + 2 CO(g) + 1/2 H2(g) + CH4(g)", "steps": [{"step": "Pt(CH3)2(CO)2(g) → Pt(CH3)2(CO)2*", "values": "as above"}, {"step": "Pt(CH3)2(CO)2* → Pt(CH3)2(CO)* + CO*", "values": "as above"}, {"step": "Pt(CH3)2(CO)* → Pt(CH3)2* + CO*", "values": "as above"}, {"step": "Pt(CH3)2* → Pt(CH3)* + CH3*", "values": "as above"}, {"step": "CO* → CO(g)", "times": "2", "values": "as above"}, {"step": "CH3* → CH2* + H*", "values": "as above"}, {"step": "CH2* → CH* + H*", "values": "as above"}, {"step": "Pt(CH3)* + H* → Pt* + CH4*", "values": "as above"}, {"step": "CH4* → CH4(g)", "values": "as above"}, {"step": "2 CH* → C2H2*", "times": "1/2", "values": "as above"}, {"step": "C2H2* → C2H2(g)", "times": "1/2", "rev-vdW-DF2": [2.7, 2.7, -10.9, -6.0, -2.6], "r²SCAN+rVV10": [3.07, 3.07, -14.9, -9.3, -5.4], "optB88-vdW": [2.54, 2.54, -9.2, -4.6, -1.4], "RPBE": [1.91, 1.91, -2.5, 0.9, 3.3], "log10_prefactor": 17.7}, {"step": "2 H* → H2*, with no saddle by assumption", "times": "1/2", "note": "Many starts of H2* fell apart as they relaxed on the learned potential PET-MAD, so the simulation lets it split and rejoin with no saddle, beside any path that has one. DFT didn't test that.", "reaction_energy_eV": {"rev-vdW-DF2": 0.86, "r²SCAN+rVV10": 1.13, "optB88-vdW": 0.69, "RPBE": 0.65}}, {"step": "H2* → H2(g)", "times": "1/2", "rev-vdW-DF2": [0.06, 0.06, 11.6, 11.6, 11.5], "r²SCAN+rVV10": [0.08, 0.08, 11.4, 11.4, 11.3], "optB88-vdW": [0.07, 0.07, 11.5, 11.5, 11.4], "RPBE": [-0.04, 0.0, 12.7, 12.4, 12.3], "log10_prefactor": 12.1}, {"step": "Pt* → Pt(s)", "values": "as above"}]}, "by_thermodynamics": {"about": "Each reactant's most favourable overall reaction by itself or with the film, whatever its rate, among the calculated solids and this network's gases, by rev-vdW-DF2's free energy at 300 °C.", "Pt(CH3)2(CO)2": {"reaction": "Pt(CH3)2(CO)2(g) → Pt(s) + 3/2 C(s) + CO2(g) + 3/2 CH4(g)", "electronic energy, and free energy at 200, 300 and 400 °C with each gas at 1 bar, in eV": {"rev-vdW-DF2": [-2.82, -3.36, -3.47, -3.57], "r²SCAN+rVV10": [-2.94, -3.48, -3.59, -3.69], "optB88-vdW": [-2.75, -3.29, -3.4, -3.5], "RPBE": [-2.19, -2.73, -2.84, -2.94]}, "agreement": "The functionals agree on the sign at 300 °C, where they differ by up to 0.75 eV, or 23% of its mean size."}, "O2": {"reaction": "3/2 Pt(s) + O2(g) → 1/2 Pt3O4(s)", "electronic energy, and free energy at 200, 300 and 400 °C with each gas at 1 bar, in eV": {"rev-vdW-DF2": [-1.89, -0.94, -0.76, -0.57], "r²SCAN+rVV10": [-2.03, -1.09, -0.9, -0.72], "optB88-vdW": [-2.13, -1.19, -1.0, -0.82], "RPBE": [-1.02, -0.08, 0.11, 0.29]}, "agreement": "The functionals disagree on the sign at 300 °C, where they differ by up to 1.11 eV, or 160% of its mean size."}}, "decomposition_in_the_gas": {"method": "Single points in Gaussian bases in our DFT code, on PBE0-D3(BJ) structures, for the single steps that a search with the learned potential OrbMol-v2 found likeliest. Saddles have transition-state theory's rates, and bonds that break without one a ceiling, from rejoining at every collision. The rates are for 10 Pa of the vapour in 100 Pa of N2, and are forward ones alone, so less is lost where the products rejoin. Surfaces, chains and routes of several steps aren't counted, and can be far faster. Against 5 measured rates of silanes' and aluminium alkyls' eliminations at high pressure, the rates were off by a mean factor of 18.1 in ωB97M-V, 19.8 in PBE0-D3(BJ) and 86.0 in r²SCAN-D4. As free-energy barriers, in ωB97M-V, 8 differences between them of over 0.2 eV (0.68 on average) were 29% off, and 100% had the right sign. So ωB97M-V missed our pass mark (tenfold, with differences under 50% off and 85% right in sign). No transition metal's rate was checked, nor the slowing at low pressure. These rates aren't in the simulation.", "Pt(CH3)2(CO)2": {"fastest_at_400_°C": "Pt(CH3)2(CO)2 → Pt(CH3)2(CO) + CO", "log10 of a ceiling on the calculated channels' forward rate per second at 200, 300 and 400 °C": {"ωB97M-V": [2.3, 4.1, 5.1], "PBE0-D3(BJ)": [1.0, 3.3, 4.6], "r²SCAN-D4": [0.5, 3.0, 4.4], "ωB97M(2)": [1.6, 3.6, 4.8], "CCSD(T)": [2.5, 4.2, 5.2]}}, "O2": {"fastest_at_400_°C": "O2 → 2 O", "log10 of a ceiling on the calculated channels' forward rate per second at 200, 300 and 400 °C": {"ωB97M-V": [-48.3, -38.7, -32.0], "PBE0-D3(BJ)": [-49.1, -39.4, -32.5], "r²SCAN-D4": [-51.4, -41.2, -34.1], "ωB97M(2)": [-47.9, -38.4, -31.7], "CCSD(T)": [-45.8, -36.6, -30.2]}}}}, "simulated_growth": {"about": "Simulated every 25 °C. Growth is the metal's atoms a nm² in the last cycle, and counts from 0.15. It's unlimited, as in chemical vapour deposition, if it's over 30 or if a dose of the precursor by itself still deposits over a quarter as much after 200 to 1,900 s of it, on the shared steps, which lack any traps or routes that this cycle's add. That deposit may then still be changing, by tenfold or more. What one reactant deposits otherwise is named at about that share, and etching is a net loss of the metal. Such rates assume an endless supply of gas. Self-limited growth needn't be saturated, since the cycle may clear the residues that stop a reactant by itself. A window is where growth is self-limited, the metal's share of the deposit is within 9 at.% of the film's, the precursor doesn't go on depositing with its residues, and no foreign solid is named. One is named only if it's favoured at the end of every dose (in unlimited growth, of the precursor's), among the elements and the incomplete set of compounds, nearly all binary, that were calculated. The face also has to hold over one atom a nm² of each of its foreign elements, even if only in whole ligands, so a solid may be favoured within a window too. Of several, the one that gains most for each of its atoms is named, though another may be more stable. Wherever growth passed those tests as self-limited, up to five cycles were also run with the precursor's dose 100 times as long, and likewise with that of any co-reactant with Al or Zn. The precursor's part of a deposit is its metal, and that co-reactant's is all the rest. Unless that part was then under 4.5 atoms a nm², or under 7.5 times the usual growth, whole runs followed with the dose 10 and 100 times as long, and one that swings gives its mean. A rise from one length to the next is steep if each usual dose's length adds over 0.15 atoms a nm², and over a quarter of the usual growth. Growth doesn't count as self-limited where that part passes 45 atoms a nm² (80 for the precursor on a metal, with a co-reactant of Si or B, or with one of Al or Zn where the precursor alone deposits under 0.15) with or after a steep rise, even if it then levels off. Where the hundredfold dose gave under 45, but over 13.5 and over 22.5 times the usual growth, a dose 1,000 times as long was run too, which counts only if its own rise is steep. All those runs start from the clean face, which a longer dose can poison sooner, so a rise can be missed. The amounts are given up to 400 °C, and not for the further runs. All four functionals put every checked deposition from a halide, a carbonyl or RuO4 too far uphill, by about half of its enthalpy's mean size, so a lack of growth, or etching, may be false even where they agree.", "doubt": "The precursor's carbon has no sink in the model's main runs, so any that stays shuts the face, and limits the growth by assumption. A lack of deposition by the precursor alone, or a window's upper end, is therefore no sign that it's stable. In the other limit, if its carbon can also become graphite with no barrier, which may be too easy, the precursor alone first goes on depositing at 125 °C in rev-vdW-DF2. Only bare C atoms and chains become graphite, so any other fragments can jam the face, and delay that by over 100 K. PtO2 leaves as fast as its vapour pressure in the model allows at 450 to 500 °C in optB88-vdW. That rate is an upper bound, and the pressure can be several powers of ten off, so any etching, onset or end of growth there is unsure. Growth counts as self-limited at 175 to 200 °C in RPBE, though it's unlimited at a lower temperature. Only thresholds tell the two apart, so it may still rise in step with the dose.", "rev-vdW-DF2": {"outcomes": {"50 to 100 °C": "no growth of Pt, with solid C favoured", "125 to 150 °C": "self-limited growth, with solid C favoured", "175 to 650 °C": "unlimited growth, with solid C favoured"}, "°C": [100, 150, 200, 250, 300, 350, 400], "Pt in a cycle": [0, 15, 49, 400, 2500], "Pt from the precursor alone, with no sink for its carbon": [0.071, 1.4, 34, 380, 2500], "Pt from the precursor alone, if its residues can form solids, and its carbon graphite, with no barrier": [0.071, 1.4, 38, 430, 3200, 17000, 66000], "atoms a nm² in a cycle with longer doses of Pt(CH3)2(CO)2": {"150 °C": {"times as long": [1, 10, 100], "Pt": [15, 32, 200]}}, "earlier_cycles_that_did_grow_where_the_last_doesn't,_if_ten_or_more": {"100 °C": 10}, "C left in broken ligands by its first dose": [10, 11, 11, 11, 9.7], "at_100_°C_where_the_cycles_give_no_growth": {"left_on_each_nm2": {"O*": 6.6, "CHCHO*": 3.8, "CHCO*": 2.3}, "most_limiting_step": "CH* + O* → HCO*, in the dose and purge of O2. Its barrier on the bare face is 1.68 eV. Made ten times faster both ways, it raises the growth a few cycles later from 0.0042 to 0.098, the most of 19 tried that pile up no residue. Over the last 20 of 200 more cycles the mean growth is 0.084 with that haste, and 0.004 without."}}, "r²SCAN+rVV10": {"outcomes": {"50 to 125 °C": "no growth of Pt, with solid C favoured", "150 to 175 °C": "unlimited growth, with solid C favoured", "200 °C": "growth, with solid C favoured; the deposit rises steeply with a longer dose of Pt(CH3)2(CO)2, to several layers", "225 to 650 °C": "unlimited growth, with solid C favoured"}, "°C": [100, 150, 200, 250, 300, 350, 400], "Pt in a cycle": [0.036, 4.2, 25, 140, 880, 2000], "Pt from the precursor alone, with no sink for its carbon": [0.077, 1.4, 6.0, 92, 670, 1900], "Pt from the precursor alone, if its residues can form solids, and its carbon graphite, with no barrier": [0.078, 1.5, 17, 190, 1600, 10000, 52000], "atoms a nm² in a cycle with longer doses of Pt(CH3)2(CO)2": {"200 °C": {"times as long": [1, 10, 100], "Pt": [25, 150, 1400]}}, "still_changing_in_the_last_cycle": "50 and 100 to 125 °C", "earlier_cycles_that_did_grow_where_the_last_doesn't,_if_ten_or_more": {"75 °C": 15, "100 °C": 15, "125 °C": 88}, "C left in broken ligands by its first dose": [7.0, 12, 11, 11, 12, 10, 9.3], "at_125_°C_where_the_cycles_give_no_growth": {"left_on_each_nm2": {"O*": 6.7, "CHCHO*": 3.5, "CCO*": 3.3, "CHCO*": 0.5}, "most_limiting_step": "The face is still slowly filling with O, of which the doses remove less than they bring."}}, "optB88-vdW": {"outcomes": {"50 to 100 °C": "no growth of Pt, with solid C favoured", "125 °C": "growth, with solid C favoured; the deposit rises steeply with a longer dose of Pt(CH3)2(CO)2, to several layers", "150 to 650 °C": "unlimited growth, with solid C favoured"}, "°C": [100, 150, 200, 250, 300, 350, 400], "Pt in a cycle": [0, 64, 170, 1000, 5900, 22000], "Pt from the precursor alone, with no sink for its carbon": [0.12, 3.1, 85, 940, 5900, 22000], "Pt from the precursor alone, if its residues can form solids, and its carbon graphite, with no barrier": [0.12, 3.2, 92, 1000, 6800, 32000, 90000], "atoms a nm² in a cycle with longer doses of Pt(CH3)2(CO)2": {"125 °C": {"times as long": [1, 10, 100], "Pt": [19, 61, 170]}}, "C left in broken ligands by its first dose": [11, 11, 11, 11, 9.9, 6.0], "at_100_°C_where_the_cycles_give_no_growth": {"left_on_each_nm2": {"O*": 5.7, "CHCHO*": 5.2, "CHCO*": 0.7, "PtO2*": 0.55}, "most_limiting_step": "CH* + O* → HCO*, in the dose and purge of O2. Its barrier on the bare face is 1.69 eV. Made ten times faster both ways, it raises the growth a few cycles later from 0.0014 to 0.023, the most of 23 tried that pile up no residue. Over the last 20 of 200 more cycles the mean growth is 0.0085 with that haste, and 0.0015 without."}}, "RPBE": {"outcomes": {"50 to 75 °C": "no growth of Pt, with solid C favoured", "100 to 150 °C": "unlimited growth, with solid C favoured", "175 to 200 °C": "self-limited growth, with solid C favoured", "225 to 650 °C": "unlimited growth, with solid C favoured"}, "°C": [100, 150, 200, 250, 300, 350, 400], "Pt in a cycle": [0.19, 1.1, 10, 78, 100, 380, 1100], "Pt from the precursor alone, with no sink for its carbon": [0.14, 0.5, 1.5, 34, 100, 380, 1100], "Pt from the precursor alone, if its residues can form solids, and its carbon graphite, with no barrier": [0.14, 1.8, 22, 180, 840, 4500, 22000], "atoms a nm² in a cycle with longer doses of Pt(CH3)2(CO)2": {"175 °C": {"times as long": [1, 10, 100], "Pt": [2.2, 7.1, 24]}}, "still_changing_in_the_last_cycle": "150 °C", "C left in broken ligands by its first dose": [4.7, 4.4, 3.9, 6.0, 3.0, 3.1, 3.2], "at_75_°C_where_the_cycles_give_no_growth": {"left_on_each_nm2": {"CH*": 4.7, "O*": 1.7}, "most_limiting_step": "2 CH* → C2H2*, in the dose and purge of Pt(CH3)2(CO)2. Its barrier on the bare face is 1.61 eV. Made ten times faster both ways, it raises the growth a few cycles later from 0.051 to 0.16, the most of 13 tried that pile up no residue. Over the last 20 of 200 more cycles the mean growth is 0.17 with that haste, and 0.051 without."}}, "rev-vdW-DF2, if every adsorbate crowds every other": {"50 °C": "no growth of Pt, with solid C favoured", "75 °C": "unlimited growth, with solid C favoured", "100 to 150 °C": "self-limited growth, with solid C favoured", "175 °C": "growth, with solid C favoured; the deposit rises steeply with a longer dose of Pt(CH3)2(CO)2, to several layers", "200 to 650 °C": "unlimited growth, with solid C favoured"}}, "one_simulated_cycle": {"about": "Cycle 100 of rev-vdW-DF2's simulation at 150 °C, on each nm². Only the largest amounts are given.", "doses": [{"dose": "Pt(CH3)2(CO)2", "gases_given_off_less_taken_up": {"CO(g)": 25, "Pt(CH3)2(CO)2(g)": -15, "CH4(g)": 14, "H2(g)": 7.4, "CO2(g)": 5.0, "C2H2(g)": 3.4, "H2O(g)": 0.042}, "left_after_its_purge": {"CH2C*": 5.4}}, {"dose": "O2", "gases_given_off_less_taken_up": {"O2(g)": -13, "CO2(g)": 7.6, "H2O(g)": 4.7, "CH2CO(g)": 0.53}, "left_after_its_purge": {"O*": 5.0, "C*": 1.8, "CH*": 0.45}}]}, "simulated_window_up_to_400_°C": {"rev-vdW-DF2": "none", "r²SCAN+rVV10": "none", "optB88-vdW": "none", "RPBE": "none", "agreement": "No functional has one.", "rev-vdW-DF2, if every adsorbate crowds every other": "none", "rev-vdW-DF2, if the steps whose tops weren't found have no barrier": "none", "self-limited growth, without the window's other conditions": {"rev-vdW-DF2": "125 to 150 °C", "r²SCAN+rVV10": "none", "optB88-vdW": "none", "RPBE": "175 to 200 °C"}}}